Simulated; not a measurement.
{"formula": "MgCdSi2As4", "space_group": "I-4", "property": "point defect", "of": {"defect": "P on Si's site", "site": ["Si", "2d", 0, 0.5, 0.75]}, "method": {"name": "r²SCAN supercell at one k-point, searched from several starting structures in PBEsol, corrected for its size, and set against HSE06's band edges", "program": "VASP 6.6.1, with our DFT code for the band edges and the permittivity, and pydefect 0.10.1 for the correction"}, "notes": ["Only the nearest neighbours are listed, so longer bonds may be left out.", "The remaining notes are on the crystal's structure and ground state.", "The gap in r²SCAN is typically 20 to 30% too narrow, by our tests."], "caution": "Some of these results are doubtful; see the notes after them.", "structure": {"cell": {"a": 5.913, "c": 10.823}, "sites": [["Mg", "2a", 0, 0, 0], ["Cd", "2c", 0, 0.5, 0.25], ["Si", "2b", 0, 0, 0.5], ["Si", "2d", 0, 0.5, 0.75], ["As", "8g", 0.2114, 0.2535, 0.6229]], "relaxed_in": "r²SCAN", "starting_structure": "a calculated one from the Open Quantum Materials Database"}, "values": {"host_band_gap_eV": 1.88, "stable_charges": [1, -1], "further_charges_may_be_stable": true, "transition_levels": [{"charges": "+1/-1", "above_valence_band_eV": 1.37, "below_conduction_band_eV": 0.51}], "formation_energy_with_fermi_level_at_valence_band_top_eV": {"+1": 0.27, "0": 1.67, "-1": 3.01, "-2": 5.18, "-3": 7.39}, "formation_energy_with_fermi_level_in_mid_gap_eV": 1.21, "growth_for_these_energies": {"favours_the_defect": "most", "chemical_potentials_from_elements_at_0_K_eV": {"P": -0.27, "Si": -0.29}, "in_equilibrium_with": ["solid CdSiAs₂ from the Materials Project", "solid Mg₃As₂ from the Materials Project", "solid MgAs₄ from the Materials Project", "solid MgSiP₂ from the Materials Project"]}, "capture_of_a_carrier": {"charge_before": -1, "captures": "hole", "zero_phonon_line_eV": 1.34, "relaxation_energy_eV": 1.0, "mean_phonon_energy_meV": 8, "huang_rhys_factor": 117.4, "classical_barrier_to_nonradiative_capture_eV": 0.03, "emission_peak_if_radiative_eV": null, "emission_width_at_300_K_eV": null}}, "ground_state": {"method": "r²SCAN", "program": "our DFT code", "energy_above_hull_meV_per_atom": 0, "magnetic_order": "none"}, "notes_on_the_results": {"notes": ["Charges from +1 to −3 were calculated, in a supercell of 48 atoms whose images lie 10.8 Å apart. There, at one mean-value k-point, away from Γ, VASP relaxed 21 defect structures with PBEsol, and then, with r²SCAN, the best at each charge that the defect held. A relaxation stops, often at its first step in the second functional, once it is predicted to gain under 4 meV more in the first or 8 meV in the second, and that gain is counted. One that runs out of steps may have up to 50 meV left. The size correction (after Kumagai and Oba) uses a static permittivity of 12.0 to 12.3 by axis. Of two sites it is on the one that is lowest at a charge of +1, by 0.01 eV in PBEsol. Its other charges were started only there, and on another site its levels may differ.", "Aligned by the mean electrostatic potential, HSE06's valence-band top lies 0.21 eV below r²SCAN's, and its conduction-band bottom 0.10 eV above r²SCAN's, whose gap is 1.57 eV with the supercell's settings. Unless it is said below, a deep level stays put while those edges move, so its depth changes by that edge's shift.", "The level (+1/−1) takes more than one electron at once, but there the charge 0 lies 0.03 eV higher, so near that a negative U isn't shown.", "At a charge of +1, it has 4 As at 2.35 Å, where Si had 4 As at 2.36 Å. At a charge of −1, it has 3 As at 2.32 to 2.36 Å and 1 Mg at 2.82 Å, where Si had 4 As at 2.36 Å (of which 1 As is now 3.52 Å away), and lies 1.4 Å off the site.", "At a charge of −3 it or the atoms near it can rearrange, but the best such structure that was found misses being stable by 0.61 eV where it comes nearest: it has 3 As at 2.30 to 2.65 Å and 1 Mg at 2.73 Å, where Si had 4 As at 2.36 Å (of which 1 As is now 3.20 Å away), and lies 1.2 Å off the site.", "At a charge of −1 the defect can capture a hole from the valence-band top, which frees 1.34 eV. The atoms then move, by 9.9 amu^½ Å in mass-weighted distance, and give 1.00 eV to phonons, so the emission peaks at 0.34 eV. Of that relaxation, 0.03 eV is the correction for the cell's size, mostly for the ions' polarisation beyond it. The motion and its forces are only those within the cell. By the forces that set off that motion, the phonons' mean energy is 8 meV, and so the Huang–Rhys factor is 117. That makes the band 0.22 eV wide at half its height in the cold, and 0.54 eV at 300 K. The two states' parabolas cross 0.03 eV up, which is the classical barrier to capture without light. Any error in HSE06's gap passes into these energies. This capture is at the level (0/−1), 1.34 eV above the valence-band top and 0.55 eV below the conduction-band bottom. That isn't among the levels above, since the state at a charge of 0 misses being stable by 0.03 eV where it comes nearest. In that state, with one unpaired electron and 69% of the atoms' spin on one P and three As, it has 4 As at 2.41 Å, where Si had 4 As at 2.36 Å. Stiff modes rule the phonons' mean energy, so the Huang–Rhys factor is a lower bound. By these energies so much of what the capture frees goes to phonons that it would hardly give light, so its peak and width are only for information. In our tests in GaN, this method's emission peaks were 0.15 to 0.9 eV too low.", "These further numbers aren't settled. At a charge of 0 the search for a trapped electron found one that is bound by 0.57 eV, but only 20% of it lies on its leading atom. The distortion that traps the electron costs 0.24 eV, so that its light would peak at 1.08 eV."], "on_the_method": {"known_error": "Twenty donors' levels were 0.15 eV from measured ones on average, but the seven deeper than 0.1 eV were 0.4 off and the worst 1.4; formation energies were 0.5 eV off for Schottky and Frenkel pairs, nearly all in halides, and a like calculation of neutral oxygen vacancies was 0.8 eV off."}}, "run_times": {"this_property": ["Our DFT code, r²SCAN single point (8 atoms, 4×4×4 k-mesh): 8 s on 4 vCPUs (Intel Xeon 6975P-C).", "Our DFT code, HSE06 single point with band energies (8 atoms, 4×4×4 k-mesh, bands at 4 k-points): 51 s on 16 vCPUs (Intel Xeon).", "Our DFT code, r²SCAN single point with band energies (8 atoms, 5×5×5 k-mesh, bands at 4 k-points): 10 s on 4 vCPUs (Intel Xeon Platinum 8259CL).", "Our DFT code, r²SCAN DFPT Γ-point phonons, permittivity and Born charges with their ground state (8 atoms, 75 k-points, 7×7×7 k-mesh for the density and further k-points of its own for the field's response): 2.8 min on 4 vCPUs (Intel Xeon 6975P-C).", "pydefect, finite-size charge corrections, 27 runs: 2 to 4 s each on 4 vCPUs, summing to 65 s.", "Its runs, timed or not, include those on the perfect crystal, and any on an element, but not those behind its hull of competing phases."]}}